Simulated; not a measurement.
{"formula": "LaPd4CuIn2", "space_group": "R-3m", "property": "electric field gradients and quadrupole couplings", "method": {"name": "r²SCAN", "program": "our DFT code", "known_error": "In our tests on 74 crystals, 83 quadrupole couplings of various elements lay typically 10% from the measured ones, and within 25% four times in five, though small ones can be far off."}, "notes": ["The gradients are for atoms at rest. Vzz is the tensor's principal value of largest size. A coupling is the size of eQVzz/h, for the isotope's tabulated quadrupole moment Q (Stone, IAEA, INDC(NDS)-0833, 2021). A site's number counts its element's sites in the structure's order.", "Spin–orbit coupling is left out, which can move the gradients at and beside In. In our tests it moved some heavy elements' by next to nothing, and Bi's in Bi₂Se₃ by over half."], "caution": "Some of these results are doubtful; see the notes after them.", "structure": {"cell": {"a": 4.464, "c": 26.395}, "sites": [["La", "3a", 0, 0, 0], ["Pd", "6c", 0, 0, 0.1324], ["Pd", "6c", 0, 0, 0.4026], ["Cu", "3b", 0, 0, 0.5], ["In", "6c", 0, 0, 0.2359]], "relaxed_in": "r²SCAN", "starting_structure": "a calculated one from the Alexandria database"}, "values": {"sites": {"La": {"Vzz_1e21_V_per_m2": -9.53, "asymmetry": 0.0, "isotope": "139La", "quadrupole_coupling_size_MHz": 47.4, "highest_NQR_line_MHz": 10.2}, "Pd1": {"Vzz_1e21_V_per_m2": 2.54, "asymmetry": 0.0, "isotope": "105Pd", "quadrupole_coupling_size_MHz": 40.5, "highest_NQR_line_MHz": 12.2}, "Pd2": {"Vzz_1e21_V_per_m2": 1.17, "asymmetry": 0.0, "isotope": "105Pd", "quadrupole_coupling_size_MHz": 18.7, "highest_NQR_line_MHz": 5.62}, "Cu": {"Vzz_1e21_V_per_m2": 0.07, "asymmetry": 0.0, "Vzz_axis": "along c (towards a neighbouring Pd)", "isotope": "63Cu", "quadrupole_coupling_size_MHz": 0.36, "highest_NQR_line_MHz": 0.18}, "In": {"Vzz_1e21_V_per_m2": 7.9, "asymmetry": 0.0, "isotope": "115In", "quadrupole_coupling_size_MHz": 147, "highest_NQR_line_MHz": 24.6}}}, "ground_state": {"method": "r²SCAN", "program": "our DFT code", "energy_above_hull_meV_per_atom": 74, "magnetic_order": "none"}, "notes_on_the_results": {"notes": ["At Cu, a coarser mesh of k-points changes the gradient by 40%.", "By Löwdin's projections, Cu's d orbitals hold 9.78 electrons, and dxy + dx²−y² − (dxz + dyz)/2 − dz² is +0.01, with z along the axis of Vzz. These counts move charge from anions to cations, so they compare only between sites with like neighbours, and to about 0.03 electron. A positive imbalance makes Vzz more positive, but uneven p orbitals, which aren't counted, often outweigh it.", "The gradient at Pd1 and Pd2 is what is left of large parts that cancel. In our repeats of gradients over 0.3 × 10²¹ V/m² that passed our other checks, our DFT code's and VASP's sizes differed by over a quarter at 3 of 36 sites of Pd and 12 of 55 of Pt.", "At La, Pd1, Pd2 and In, a coarser mesh of k-points may change the gradient by up to a quarter, or by 0.04 × 10²¹ V/m² where it is small."]}, "run_times": {"this_property": ["Our DFT code, r²SCAN single point with electric field gradients, 2 runs (8 atoms): 11 s (1,372 k-points) and 19 s (2,916 k-points) on 16 vCPUs (AMD EPYC).", "Our DFT code, r²SCAN single point (8 atoms, 722 k-points): 38 s on 4 vCPUs (AMD EPYC).", "Together these used 11 vCPU-minutes."]}}